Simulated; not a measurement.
{"formula": "Hf2CoP", "space_group": "P2_1/m", "property": "relaxed structure and formation energy", "method": {"name": "r²SCAN", "program": "dft", "known_error": "On compounds other than oxides and halides in our tests, it missed measured formation enthalpies by 0.06 eV per atom and volumes by 1.6% on average."}, "notes": ["A learned potential took the relaxation's first steps, and DFT finished it. No distortion of lower symmetry was looked for, except any that an order of spins or orbitals brings, so the crystal may be unstable against one.", "The values with spin–orbit coupling rest on a further run, with no atom moved. All the others leave it out.", "The hull is built from a list of measured and predicted phases of these elements, in the same method. Most of those were relaxed by a learned potential and then loosely by DFT, which in a few left the potential's cell as it was.", "In our tests the cohesive energies of 22 transition metals missed by 0.4 eV per atom on average, and a compound carries its elements' errors in proportion.", "The states at the Fermi level are averaged over about 0.1 eV.", "A label such as Hf1 counts that element's sites, in the structure's order.", "Our list of phases has no other structure of this formula, so none was compared.", "r²SCAN puts the magnetic metals Cr, Fe and Co too low in energy beside many of their compounds, so one that has been made can seem unstable, most of all where that element is among its competing phases. In our tests, the formation energies of CoSb, Co₂P, Zr₂Co, HfCo₂, FeGe, FeSi and Cr₃Si lay about 0.1 to 0.2 eV per atom above measured ones, but those of Pt's alloys with Cr or Fe (CrPt₃, FePt, FePt₃ and Fe₃Pt) lay about as far below."], "values": {"formation_energy_eV_per_atom": -0.924, "energy_above_hull_meV_per_atom": 22, "cohesive_energy_eV_per_atom": 6.13, "band_gap_eV": 0.0, "states_at_fermi_level_per_eV_per_atom": 0.6, "unenhanced_sommerfeld_coefficient_mJ_per_K2_per_mol_of_atoms": 1.41, "density_g_per_cm3": 11.57, "volume_Å3_per_atom": 16.03, "magnetic_order": "none", "formation_energy_with_spin_orbit_eV_per_atom": -0.928, "band_gap_with_spin_orbit_eV": 0.0, "states_at_fermi_level_with_spin_orbit_per_eV_per_atom": 0.6, "dimensions_of_bonding": 3, "is_polar": false, "nearest_neighbours_Å": {"Co–P": 2.29, "Hf–Co": 2.62}, "neighbours": {"Hf1": "3 Co (2 at 2.63 and 1 at 2.85 Å), 4 P (3 at 2.71 and 1 at 2.75 Å) and 9 Hf at 3.27 to 3.59 Å", "Hf2": "4 Co (2 at 2.62, 1 at 2.69 and 1 at 2.86 Å), 3 P (2 at 2.73 and 1 at 2.79 Å) and 9 Hf at 3.20 to 3.59 Å", "Co": "2 P at 2.29 Å (102° apart) and 7 Hf at 2.62 to 2.86 Å", "P": "2 Co at 2.29 Å (102° apart) and 7 Hf at 2.71 to 2.79 Å"}, "shortest_distances_of_other_pairs_Å": {"Co–Co": 3.57}, "lowest_mixture_of_other_formulas": [{"formula": "Hf5CoP3", "space_group": "Pnma", "share_of_atoms": 0.562, "formation_energy_eV_per_atom": -1.133, "structure_is_from": "the Materials Project"}, {"formula": "HfCo", "space_group": "Pm-3m", "share_of_atoms": 0.25, "formation_energy_eV_per_atom": -0.412, "structure_is_from": "the Materials Project"}, {"formula": "HfCoP", "space_group": "Pnma", "share_of_atoms": 0.188, "formation_energy_eV_per_atom": -1.098, "structure_is_from": "the Materials Project"}], "energy_above_that_mixture_meV_per_atom": 22}, "structure": {"cell": {"a": 5.156, "b": 3.573, "c": 7.373, "beta": 109.25}, "sites": [["Hf", "2e", 0.2039, 0.25, 0.4187], ["Hf", "2e", 0.7277, 0.25, 0.9363], ["Co", "2e", 0.1407, 0.25, 0.7887], ["P", "2e", 0.6382, 0.25, 0.289]], "relaxed_in": "r²SCAN", "before_relaxation": {"source": "a calculated one from the Materials Project", "space_group": "P2_1/m", "cell": {"a": 5.153, "b": 3.565, "c": 7.358, "beta": 109.33}, "sites": [["Hf", "2e", 0.2039, 0.25, 0.4183], ["Hf", "2e", 0.7276, 0.25, 0.9365], ["Co", "2e", 0.1402, 0.25, 0.7893], ["P", "2e", 0.6383, 0.25, 0.2889]]}}, "notes_on_the_results": {"notes": ["The formation energy is relative to hcp Hf, ferromagnetic fcc Co (lower in r²SCAN than its usual form) and black P (measured enthalpies start from red P or else from white P, which lies higher).", "The relaxed crystal is itself among the listed phases, one from the Materials Project, and the Materials Project or the COD lists a sample in its space group.", "No lower state came from starting with parallel or opposed spins."]}, "run_times": {"relaxation_and_ground_state": ["r²SCAN single point, 8 runs (8 atoms): from 10 s (240 k-points, light settings) to 3.3 min (240 k-points, spin-polarised, light settings) on 4 vCPUs, summing to 10 min.", "r²SCAN single point, 5 runs: from 9 s (8 atoms, 672 k-points) to 1.9 min (16 atoms, 135 k-points, spin-polarised, light settings) on 16 vCPUs, summing to 4.9 min.", "r²SCAN relaxation, 2 runs (8 atoms, 6 steps): 51 s (288 k-points) and 65 s (672 k-points) on 16 vCPUs.", "r²SCAN single point with band energies (8 atoms, 336 k-points, bands at 481 k-points): 16 s on 16 vCPUs (AMD EPYC).", "r²SCAN single point with density of states (8 atoms, 144 k-points, 1,152-point k-mesh for the density of states): 14 s on 16 vCPUs (AMD EPYC).", "r²SCAN+SOC single point with density of states (8 atoms, 144 k-points, 1,152-point k-mesh for the density of states): 2.0 min on 16 vCPUs (AMD EPYC).", "Together these used 3.2 vCPU-hours."]}}